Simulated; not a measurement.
{"formula": "Tl3Hg2USe6", "space_group": "C2/m", "property": "orbital make-up of the electronic states", "method": {"name": "r²SCAN+rVV10, with Löwdin's projections of the states", "program": "our DFT code", "known_error": "In our tests on 61 crystals, our DFT code and VASP agreed within 0.05 eV on a centre and 1 point on a share nine times in ten, but another choice of orbitals often changes a share by 10 to 60% of itself, and typically moves a centre by 0.1 eV, or by 0.3 for an early metal's d and 0.7 for a metal's p."}, "notes": ["Our DFT code projects the states on free atoms' orbitals, made orthogonal by Löwdin's method, and our own script averages over energy, so counts and shares are approximate.", "A shell's centre is the mean energy of the middle 80% of its filled states, over all its element's atoms, and its marks are the means around their 10% and 90% points. Its count includes its share of the bonds, so a formally empty shell has one too.", "Energies are from the valence-band top, and states are counted down to −12 eV, or −17 for Tl 6s, Tl 6p, Hg 5d, U 6d and Se 4p. A shell may have gaps between its marks, so its centre is a mean and needn't be a level. Weight in a distant band can pull a mark far out, and the centre too.", "In reality the 5f states of U are much changed by spin–orbit coupling and by correlation, which are left out, so their figures are only a rough guide.", "The shares of the highest filled and the lowest empty state are means over any states that are degenerate with them. Those within 0.3 eV can differ, since a flatter band nearby can outweigh that state.", "The rest of the states lies in shells that aren't named, such as most elements' outer s, or in no orbital, as between the atoms. Most metals' empty p shells aren't projected on, so their neighbours' counts and shares take in part of that weight.", "The d shell of U is wide enough to take in part of the neighbours' states, so its weight in the filled states can be too high.", "These states are calculated without spin–orbit coupling, which would split Hg 5d, Se 4p and Tl 6p.", "The remaining notes are on the crystal's structure and ground state.", "A partly filled 5f shell has several states in r²SCAN, and a calculation can end in one that is up to 0.1 eV per atom above the lowest, with another gap and another ranking of the magnetic orders.", "The ground state's moments on uranium are the spins alone, without the orbital moments that spin–orbit coupling brings. The real moments on uranium, and their order, may be quite different, or they may vanish.", "r²SCAN puts the filled 5f levels of uranium too high and the empty ones too low, so the real gap may be much wider than r²SCAN's.", "r²SCAN+rVV10 can choose the wrong magnetic order, or give one to a crystal that really has none."], "structure": {"cell": {"a": 6.835, "b": 13.11, "c": 7.86, "beta": 102.99}, "sites": [["Tl", "2a", 0, 0, 0], ["Tl", "4g", 0, 0.3215, 0], ["Hg", "4h", 0, 0.155, 0.5], ["U", "2d", 0, 0.5, 0.5], ["Se", "4i", 0.3071, 0, 0.761], ["Se", "8j", 0.2497, 0.3485, 0.6934]], "relaxed_in": "r²SCAN+rVV10", "starting_structure": "a calculated one from the Alexandria database"}, "values": {"filled_shells": {"Tl 6s": {"electrons_per_atom": 1.9, "centre_eV": -4.38, "lower_mark_eV": -6.0, "upper_mark_eV": -0.7}, "Tl 6p": {"electrons_per_atom": 1.0, "centre_eV": null, "lower_mark_eV": null, "upper_mark_eV": -1.1}, "Hg 5d": {"electrons_per_atom": 9.9, "centre_eV": -6.6, "lower_mark_eV": -7.0, "upper_mark_eV": -5.9}, "U 6d": {"electrons_per_atom": 2.6, "centre_eV": null, "lower_mark_eV": null, "upper_mark_eV": -1.0}, "U 5f": {"electrons_per_atom": 2.9, "centre_eV": -0.7, "lower_mark_eV": -1.9, "upper_mark_eV": -0.2}, "Se 4p": {"electrons_per_atom": 4.5, "centre_eV": -2.03, "lower_mark_eV": -4.9, "upper_mark_eV": -0.6}}, "shares_within_0.3_eV_of_the_valence_band_top_percent": {"U 5f": 52, "Se 4p": 32, "Tl 6s": 10, "U 6d": 2, "Tl 6p": 1, "Hg 5d": 1, "the rest": 2}, "shares_within_0.3_eV_of_the_conduction_band_bottom_percent": {"U 5f": 63, "Se 4p": 22, "Tl 6p": 6, "Tl 6s": 2, "U 6d": 1, "the rest": 7}, "shares_of_the_highest_filled_state_percent": {"Se 4p": 45, "U 5f": 35, "Tl 6s": 17, "Hg 5d": 1, "Tl 6p": 1, "the rest": 2}, "shares_of_the_lowest_empty_state_percent": {"U 5f": 43, "Tl 6p": 19, "Se 4p": 18, "U 6d": 1, "Tl 6s": 1, "Hg 5d": 1, "the rest": 17}}, "ground_state": {"method": "r²SCAN+rVV10", "program": "our DFT code", "energy_above_hull_meV_per_atom": 18, "magnetic_order": "antiferromagnetic"}, "notes_on_the_results": {"notes": ["Part of Tl 6p lies far down, among the s bands, which pull its lower mark down to −12.4 eV, and can pull its centre too, which comes out at −4.27 eV, so neither is given as a value.", "Part of U 6d lies far down, among the s bands, which pull its lower mark down to −12.6 eV, and can pull its centre too, which comes out at −4.04 eV, so neither is given as a value."]}, "run_times": {"this_property": ["Our DFT code, r²SCAN+rVV10 single point with density of states (24 atoms, 75 k-points, 400-point k-mesh for the density of states, spin-polarised): 14 min on 16 vCPUs (Intel Xeon)."]}}